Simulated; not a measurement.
{"material": "A free film of θ (C2/m) Al2O3 with (100) faces, 6 layers of cations thick, in a 2×1 cell, at its crystal's own lattice, with 2 × (HCl taken up) on each face of the cell", "series": ["A free film of θ (C2/m) Al2O3 with (100) faces, 6 layers of cations thick, in a 2×1 cell, at its crystal's own lattice, with both faces ended alike. What changes is the ending."], "method": "Plane-wave PAW DFT in VASP 6.6.1, with static nuclei and a 600 eV cutoff, on a neutral periodic film of Al24O36Cl4H4 with 14 Å of vacuum and a dipole correction. It was cut from the crystal's r²SCAN+rVV10 structure (indexed on a cell of 11.771, 2.904 and 5.610 Å at 90.0°, 104.0° and 90.0°), with a face of 5.807 × 5.610 Å at 90.0°. Energies are on a 2×2 k-mesh that is shifted off Γ. Levels are on a 2×2 one with Γ, which can miss a band's edge, and so are HSE06's energies, as differences from r²SCAN+rVV10's. One-shot HSE06 is HSE06's energy and levels on r²SCAN+rVV10's orbitals, without self-consistency. There is no vibrational energy, substrate or electrode. The learned potential PET-MAD, with an electrostatic term of ours, relaxed 660 arrangements of a face on 2 cuts of the crystal, with the inside held, and then 64 whole films. It also relaxed 7 starts made from the forms that like films take at another thickness or strain, in a smaller cell or in a like compound. With steps from PET-MAD, r²SCAN+rVV10 relaxed 4 structures, and this is the lowest that keeps the phase. The others ended +0.02, +0.03 and +0.04 eV from it. No larger cell was searched, and no other phase unless this film or a like one fell into it. Its cations were cut only as they can be in the face's smallest cell. Every atom was free, with no symmetry. The other functionals' values are single points on that structure and on its crystal's. By our own marks, a film keeps its phase if at most a twentieth of its middle layers' bonds break, as few are new, and as vectors they lie within 0.35 Å of the crystal's on average. A bond that moves by over 1.2 Å counts as broken.", "known_errors": ["We have no measured energy for this sort of ending.", "The crystals' ionisation energies in HSE06, one-shot or self-consistent, against 9 from photoemission on oxides and GaN: 7% off on average (our mark is 10%), and 3 are too large in size; the changes between them are 71% off (mark 50%), and 24 of 27 go the right way. This missed our marks.", "A search with twice the effort, from another seed, found a lower form, by over 0.02 J/m², in 3 of 34 films with an ending or moved ions that keep their phase. The largest gain was 0.09 J/m², or 8% of their mean surface energy.", "The records give the forms so found, but a film with no such start may have missed as much.", "With hydrogen on the faces, the levels depend on which of several nearly tied arrangements is lowest. In 33 of our first 94 watered films with several forms, those within 0.1 eV of each other differed by over 0.5 eV in the vacuum's step, and by up to 1.9 eV, or 30% of an ionisation energy.", "In PBEsol, Quantum ESPRESSO's energies for each area differ from VASP's by 1.1% on average, in 82 of our bare films.", "On average over the 27 of our bare Al2O3 films that had both, one-shot HSE06 differs from self-consistent HSE06 by 0.2% in the energy for each area, +0.06 eV (+0.8%) in the ionisation energy and -0.01 eV (-0.2%) in the gap."], "doubts": ["Some of these results are doubtful; see the notes after them."], "thickness_at_the_crystal's_density_nm": 1.71, "r²SCAN+rVV10_phase": "Of the 56 bonds that its middle has as cut, it has broken 0, and it has made 0 new. As vectors they lie 0.01 Å from the crystal's. The coordination there is 4.9. So it keeps its phase.", "energies": {"about": "The film's energy over that of its crystal and the gases, for the area of its two faces, so it's their mean. The cell takes up 4 HCl, as free molecules at 0 K.", "surface_energy_J_per_m2": {"r²SCAN+rVV10": 0.415, "r²SCAN": 0.359, "PBEsol": 0.277, "LDA": 0.195, "one-shot HSE06": 0.351, "spread_as_percent_of_the_main_value": 53}, "the_compound's_usual_phase": "α (corundum, R-3c)", "the_film's_energy_over_that_phase's_crystal_and_the_gases_meV_per_cation": {"r²SCAN+rVV10": 147.3, "r²SCAN": 115.4, "PBEsol": 141.6, "LDA": 160.8, "one-shot HSE06": 104.7}, "its_own_crystal's_part_of_that_meV_per_cation": {"r²SCAN+rVV10": 76.9, "r²SCAN": 54.6, "PBEsol": 94.7, "LDA": 127.8, "one-shot HSE06": 45.1}, "coverage": "6.14 × (HCl taken up) per nm²", "energy_of_the_change_from_the_bare_film_eV": {"for": "each (HCl taken up)", "r²SCAN+rVV10": -0.592, "r²SCAN": -0.445, "PBEsol": -0.461, "LDA": -0.731, "one-shot HSE06": -0.33, "methods_agree_on_the_sign": "yes"}}, "r²SCAN+rVV10_stress": {"about": "The film's stress beyond its crystal's, as the mean of its two faces. It's positive where a face would shrink, and x is along the cell's first axis.", "surface_stress_N_per_m": {"xx": 0.92, "yy": 0.87, "xy": 0.0}}, "levels_eV": {"the_top's_vacuum_over_the_bottom's": {"r²SCAN+rVV10": 0.0, "r²SCAN": 0.0, "PBEsol": 0.0, "LDA": 0.0}, "about_the_edges": "Against the vacuum beside each face. The film's own edges are its last filled and first empty levels, wherever in the film they lie. The crystal's edges are those of the bulk, placed by the mean potential at the middle layers' cations, so they leave out surface states and confinement.", "the_film's_own_edges": {"r²SCAN+rVV10": {"top": {"ionisation_energy": 8.32, "electron_affinity": 3.58}, "bottom": {"ionisation_energy": 8.32, "electron_affinity": 3.58}, "gap": 4.74}, "one-shot HSE06": {"top": {"ionisation_energy": 9.01, "electron_affinity": 3.38}, "bottom": {"ionisation_energy": 9.01, "electron_affinity": 3.38}, "gap": 5.62}}, "the_crystal's_edges": {"r²SCAN+rVV10": {"top": {"ionisation_energy": 9.01, "electron_affinity": 3.45}, "bottom": {"ionisation_energy": 9.01, "electron_affinity": 3.45}, "gap": 5.56}, "one-shot HSE06": {"top": {"ionisation_energy": 9.85, "electron_affinity": 3.28}, "bottom": {"ionisation_energy": 9.85, "electron_affinity": 3.28}, "gap": 6.57}}, "change_in_the_crystal's_ionisation_energy_from_the_bare_film_as_the_faces'_mean": {"r²SCAN+rVV10": 1.98, "one-shot HSE06": 1.97, "methods_agree_on_the_sign": "yes"}}, "r²SCAN+rVV10_structure": {"about": "Coordinations are Hoppe's effective ones, with their weighted bond lengths. An anion's charge is Bader's, with its hydrogens'. A face's anions are those down to 1.2 Å under its outer layer of cations.", "space_group_within_0.05_A": "P2_1", "its_cut_leaves_two_like_faces": true, "the_crystal": {"coordination": 4.9, "bond_A": 1.85, "bader_charge_e": 2.5, "anions": ["8 O on 3 cations at 1.81 Å, -1.66 e", "4 O on 4 cations at 1.93 Å, -1.68 e"]}, "layers_of_cations_from_the_top": {"coordination": [4.5, 4.9, 4.9, 4.9, 4.9, 4.5], "bond_A": [1.857, 1.85, 1.85, 1.85, 1.85, 1.857], "bader_charge_e": [2.5, 2.5, 2.5, 2.5, 2.5, 2.5]}, "spacings_between_them_A": [2.852, 2.867, 2.843, 2.867, 2.852], "their_changes_from_the_crystal's_percent": [0.4, 0.0, 0.0, 0.0, 0.4], "each_face's_anions_and_any_foreign_ones_inside": {"top": ["1 Cl on 1 cation at 2.25 Å, -0.77 e", "1 ClH on 0 cations, -0.03 e", "3 O on 3 cations at 1.83 Å, -1.66 e", "1 OH on 3 cations at 2.04 Å, -0.89 e"], "bottom": ["1 Cl on 1 cation at 2.25 Å, -0.77 e", "1 ClH on 0 cations, -0.03 e", "3 O on 3 cations at 1.83 Å, -1.66 e", "1 OH on 3 cations at 2.04 Å, -0.89 e"]}, "cell_A": [[5.807, 0.0, 0.0], [0.0, 5.61, 0.0], [0.0, 0.0, 34.7]], "fractional_positions": {"Cl": "0.8816 0.9968 0.7986; 0.5071 0.4540 0.7858; 0.0071 0.4926 0.2142; 0.3809 0.9499 0.2014", "H": "0.7273 0.1700 0.7945; 0.7628 0.7598 0.7513; 0.2629 0.1866 0.2488; 0.2268 0.7766 0.2056", "O": "0.7557 0.7162 0.7236; 0.2359 0.6768 0.7201; 0.2372 0.2327 0.7184; 0.7511 0.2621 0.7174; 0.4939 0.9587 0.6670; 0.9953 0.9592 0.6660; 0.4956 0.4767 0.6642; 0.9927 0.4784 0.6612; 0.7429 0.1902 0.6116; 0.2460 0.1917 0.6114; 0.2462 0.7408 0.6076; 0.7427 0.7410 0.6075; 0.9947 0.9515 0.5571; 0.4944 0.9509 0.5569; 0.9945 0.5003 0.5532; 0.4947 0.4996 0.5532; 0.7446 0.2140 0.5016; 0.2445 0.2140 0.5016; 0.2446 0.7323 0.4984; 0.7445 0.7323 0.4984; 0.9947 0.4467 0.4468; 0.4945 0.4460 0.4468; 0.9943 0.9955 0.4431; 0.4946 0.9948 0.4429; 0.2426 0.2054 0.3926; 0.7462 0.2056 0.3924; 0.7459 0.7547 0.3887; 0.2429 0.7562 0.3884; 0.4928 0.4680 0.3389; 0.9956 0.4696 0.3359; 0.4953 0.9873 0.3340; 0.9940 0.9877 0.3331; 0.2512 0.6843 0.2827; 0.7372 0.7137 0.2817; 0.7360 0.2696 0.2800; 0.2558 0.2302 0.2764", "Al": "0.4805 0.4506 0.7211; 0.0061 0.4541 0.7128; 0.2427 0.9525 0.6958; 0.7464 0.9869 0.6936; 0.2491 0.4685 0.6348; 0.7392 0.4691 0.6344; 0.4938 0.9805 0.6128; 0.9952 0.9823 0.6125; 0.2449 0.7100 0.5521; 0.7443 0.7104 0.5520; 0.9946 0.2233 0.5299; 0.4945 0.2226 0.5299; 0.9945 0.7237 0.4701; 0.4946 0.7230 0.4701; 0.2443 0.2359 0.4480; 0.7449 0.2363 0.4479; 0.4952 0.9641 0.3875; 0.9937 0.9660 0.3873; 0.2393 0.4773 0.3657; 0.7491 0.4779 0.3653; 0.2464 0.9595 0.3064; 0.7427 0.9939 0.3043; 0.5062 0.4923 0.2873; 0.9806 0.4958 0.2790"}}, "notes_on_the_results": {"doubts": ["Some of its molecules are on no cation, and can turn at little cost, so its levels and the vacuum's step are those of just one of many nearly tied arrangements."]}, "run_times": ["a crystal's r²SCAN+rVV10 relaxation in VASP, with steps from PET-MAD (10 atoms): 394 s on 16 vCPUs (Intel Xeon).", "a search of the faces with the learned potential PET-MAD, 6 runs (30 to 68 atoms): 176 to 583 s each on 16 vCPUs (AMD EPYC, Intel Xeon).", "a film's r²SCAN+rVV10 relaxation in VASP, with steps from PET-MAD (30 atoms): 309 s on 16 vCPUs (AMD EPYC).", "a film's r²SCAN+rVV10 relaxation in VASP, with steps from PET-MAD, 4 runs (68 atoms): 676 to 932 s each on 32 vCPUs (AMD EPYC, Intel Xeon).", "relaxations with the learned potential PET-MAD, 4 runs (30 to 68 atoms): 28 to 47 s each on 8 vCPUs (AMD EPYC, Intel Xeon).", "a film's single points in VASP, in r²SCAN+rVV10, r²SCAN, PBEsol and the LDA, with Bader's charges by critic2 (68 atoms): 860 s on 32 vCPUs (AMD EPYC).", "a film's one-shot HSE06 single point in VASP, after one in r²SCAN+rVV10, 2 runs (30 to 68 atoms): 154 to 559 s each on 16 vCPUs (Intel Xeon).", "a crystal's single points in VASP, in r²SCAN+rVV10, r²SCAN, PBEsol and the LDA, with Bader's charges by critic2, 2 runs (10 to 20 atoms): 132 to 187 s each on 16 vCPUs (AMD EPYC).", "a crystal's one-shot HSE06 single point in VASP, after one in r²SCAN+rVV10 (20 atoms): 72 s on 16 vCPUs (Intel Xeon).", "a crystal's one-shot HSE06 single point in VASP, after one in r²SCAN+rVV10, 3 runs (10 atoms): 91 to 212 s each on 8 vCPUs (AMD EPYC).", "a crystal's r²SCAN+rVV10 relaxation in VASP, with steps from PET-MAD (10 atoms): 409 s on 8 vCPUs (AMD EPYC).", "a crystal's single points in VASP, in r²SCAN+rVV10, r²SCAN, PBEsol and the LDA, with Bader's charges by critic2, 2 runs (10 atoms): 132 to 185 s each on 8 vCPUs (AMD EPYC).", "a film's single points in VASP, in r²SCAN+rVV10, r²SCAN, PBEsol and the LDA, with Bader's charges by critic2 (30 atoms): 259 s on 16 vCPUs (AMD EPYC).", "a film's HSE06 single point in VASP, after one in r²SCAN+rVV10 (30 atoms): 613 s on 32 vCPUs (AMD EPYC).", "a crystal's HSE06 single point in VASP, after one in r²SCAN+rVV10 (10 atoms): 283 s on 16 vCPUs (AMD EPYC).", "a molecule's r²SCAN+rVV10 relaxation in VASP, and its single points in the other functionals (2 atoms): 239 s on 16 vCPUs (AMD EPYC)."]}